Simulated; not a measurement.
{"series": "H₂O splitting across the bonds of amorphous InGaZnO₄", "what_changes": "the bond", "about": "These values are gathered from the members' own records, and the series may have further members that aren't given here. A pair of members is compared in the methods that have both. The methods disagree on it if two put it in opposite orders, each by more than any stated margin, and it's otherwise too close to tell if one is within that margin. Signs are counted likewise. A percentage is null where the mean size is within the margin. Agreement between methods doesn't show that they're right.", "quantities": [{"quantity": "the lowest top over the free gas, in eV", "methods_and_checks": ["Plane-wave PAW DFT in VASP 6.6.1, at Γ, in periodic amorphous cells with no surface, which a learned potential quenched or annealed and DFT relaxed. The learned potential PET-MAD searched the bonds, and r²SCAN+rVV10 repeated a few. The other methods are single points at its structures. A molecule H–Y splits across a bond M–X, to give M–Y and X–H. It reacts, with no second one to help it, and energies have no zero-point term. A top is a path's highest saddle, and its barrier counts from the lowest minimum found before it, inside the film. A lowest value is among the few bonds that DFT repeated, and a typical one is a mean over about three near the potential's median. Energies over the free gas include the strain of making room in a cell of fixed volume, which a surface would spare, and which can outweigh the bonds' own energies in a dense film or for a large molecule. At a metal, Y usually ends among several cations, of which M is only one and needn't be the nearest, so a film's different bonds can give much the same products. In a silicate X may have no second Si, so that the reaction there cuts no bridge between two Si. These reactions missed our thin check against measurements: the lowest energies of reaction were about 1.1 eV (530%) too low, the measured ones lay between our lowest and typical ones, and one of three orders was wrong. In small molecules all four functionals put such tops about 0.2 eV (15%) under CCSD(T)'s, so their agreement doesn't bound the error. A typical value is also unsure by about 0.2 eV (11 to 27%), from the choice of bonds. In films with a metal, a harder search moved values by up to 0.4 eV (about half their size), and a large molecule's typical ones by far more."], "members": [{"member": "Ga–O", "note": "Of the 6 bonds studied, the molecule falls apart from a start with the bond already open at 1 and splits at another bond first at 1. The lowest start from which it falls apart lies about 0.2 eV under the free gas, in r²SCAN+rVV10. The path's own end is only 0.05 eV under its top, so the way on to the products' lowest form may pass higher.", "r²SCAN+rVV10": -0.34, "r²SCAN": -0.06, "rev-vdW-DF2": -0.01, "PBE0-D3(BJ)": -0.18}, {"member": "In–O", "note": "Of the 6 bonds studied, the molecule falls apart with no barrier once it's put there at 1. The lowest start with no barrier lies about 0.0 eV under the free gas, in r²SCAN+rVV10. M and X stay bonded.", "r²SCAN+rVV10": -0.21, "r²SCAN": 0.08, "rev-vdW-DF2": 0.09, "PBE0-D3(BJ)": -0.08}, {"member": "Zn–O", "note": "Of the 6 bonds studied, the molecule falls apart from a start with the bond already open at 2 and falls apart with no barrier once it's put there at 1. The lowest start from which it falls apart lies about 0.5 eV over the free gas, in r²SCAN+rVV10. M and X stay bonded.", "r²SCAN+rVV10": -0.14, "r²SCAN": 0.13, "rev-vdW-DF2": 0.16, "PBE0-D3(BJ)": -0.02}], "agreement": {"margin": 0.1, "all methods": {"on_each_member's_sign": {"agree": 0, "disagree": 1, "too_close_to_tell": 2}, "on_each_pair's_order": {"agree": 1, "disagree": 0, "too_close_to_tell": 2}}, "r²SCAN against r²SCAN+rVV10": {"on_each_member's_sign": {"agree": 0, "disagree": 1, "too_close_to_tell": 2}, "on_each_pair's_order": {"agree": 2, "disagree": 0, "too_close_to_tell": 1}, "mean_difference": 0.28, "mean_absolute_difference_as_percent_of_the_mean_size": 121.7, "mean_absolute_difference_in_changes_between_members_as_percent_of_their_mean_size": 10.0}, "rev-vdW-DF2 against r²SCAN+rVV10": {"on_each_member's_sign": {"agree": 0, "disagree": 1, "too_close_to_tell": 2}, "on_each_pair's_order": {"agree": 1, "disagree": 0, "too_close_to_tell": 2}, "mean_difference": 0.31, "mean_absolute_difference_as_percent_of_the_mean_size": 134.8, "mean_absolute_difference_in_changes_between_members_as_percent_of_their_mean_size": 15.0}, "PBE0-D3(BJ) against r²SCAN+rVV10": {"on_each_member's_sign": {"agree": 1, "disagree": 0, "too_close_to_tell": 2}, "on_each_pair's_order": {"agree": 1, "disagree": 0, "too_close_to_tell": 2}, "mean_difference": 0.137, "mean_absolute_difference_as_percent_of_the_mean_size": 59.4, "mean_absolute_difference_in_changes_between_members_as_percent_of_their_mean_size": 20.0}}}, {"quantity": "the barrier at the bond with the lowest top, in eV", "methods_and_checks": ["Plane-wave PAW DFT in VASP 6.6.1, at Γ, in periodic amorphous cells with no surface, which a learned potential quenched or annealed and DFT relaxed. The learned potential PET-MAD searched the bonds, and r²SCAN+rVV10 repeated a few. The other methods are single points at its structures. A molecule H–Y splits across a bond M–X, to give M–Y and X–H. It reacts, with no second one to help it, and energies have no zero-point term. A top is a path's highest saddle, and its barrier counts from the lowest minimum found before it, inside the film. A lowest value is among the few bonds that DFT repeated, and a typical one is a mean over about three near the potential's median. Energies over the free gas include the strain of making room in a cell of fixed volume, which a surface would spare, and which can outweigh the bonds' own energies in a dense film or for a large molecule. At a metal, Y usually ends among several cations, of which M is only one and needn't be the nearest, so a film's different bonds can give much the same products. In a silicate X may have no second Si, so that the reaction there cuts no bridge between two Si. These reactions missed our thin check against measurements: the lowest energies of reaction were about 1.1 eV (530%) too low, the measured ones lay between our lowest and typical ones, and one of three orders was wrong. In small molecules all four functionals put such tops about 0.2 eV (15%) under CCSD(T)'s, so their agreement doesn't bound the error. A typical value is also unsure by about 0.2 eV (11 to 27%), from the choice of bonds. In films with a metal, a harder search moved values by up to 0.4 eV (about half their size), and a large molecule's typical ones by far more."], "members": [{"member": "Ga–O", "note": "Of the 6 bonds studied, the molecule falls apart from a start with the bond already open at 1 and splits at another bond first at 1. The path's own end is only 0.05 eV under its top, so the way on to the products' lowest form may pass higher.", "r²SCAN+rVV10": 0.87, "r²SCAN": 0.87, "rev-vdW-DF2": 0.98, "PBE0-D3(BJ)": 0.9}, {"member": "In–O", "note": "Of the 6 bonds studied, the molecule falls apart with no barrier once it's put there at 1. M and X stay bonded.", "r²SCAN+rVV10": 0.11, "r²SCAN": 0.11, "rev-vdW-DF2": 0.09, "PBE0-D3(BJ)": 0.13}, {"member": "Zn–O", "note": "Of the 6 bonds studied, the molecule falls apart from a start with the bond already open at 2 and falls apart with no barrier once it's put there at 1. M and X stay bonded.", "r²SCAN+rVV10": 0.29, "r²SCAN": 0.28, "rev-vdW-DF2": 0.37, "PBE0-D3(BJ)": 0.28}], "agreement": {"margin": 0.1, "all methods": {"on_each_member's_sign": {"agree": 2, "disagree": 0, "too_close_to_tell": 1}, "on_each_pair's_order": {"agree": 3, "disagree": 0}}, "r²SCAN against r²SCAN+rVV10": {"on_each_member's_sign": {"agree": 3, "disagree": 0}, "on_each_pair's_order": {"agree": 3, "disagree": 0}, "mean_difference": -0.00333, "mean_absolute_difference_as_percent_of_the_mean_size": 0.8, "mean_absolute_difference_in_changes_between_members_as_percent_of_their_mean_size": 1.3}, "rev-vdW-DF2 against r²SCAN+rVV10": {"on_each_member's_sign": {"agree": 2, "disagree": 0, "too_close_to_tell": 1}, "on_each_pair's_order": {"agree": 3, "disagree": 0}, "mean_difference": 0.0567, "mean_absolute_difference_as_percent_of_the_mean_size": 16.5, "mean_absolute_difference_in_changes_between_members_as_percent_of_their_mean_size": 17.1}, "PBE0-D3(BJ) against r²SCAN+rVV10": {"on_each_member's_sign": {"agree": 3, "disagree": 0}, "on_each_pair's_order": {"agree": 3, "disagree": 0}, "mean_difference": 0.0133, "mean_absolute_difference_as_percent_of_the_mean_size": 4.7, "mean_absolute_difference_in_changes_between_members_as_percent_of_their_mean_size": 5.3}}}, {"quantity": "the lowest energy of reaction, in eV", "methods_and_checks": ["Plane-wave PAW DFT in VASP 6.6.1, at Γ, in periodic amorphous cells with no surface, which a learned potential quenched or annealed and DFT relaxed. The learned potential PET-MAD searched the bonds, and r²SCAN+rVV10 repeated a few. The other methods are single points at its structures. A molecule H–Y splits across a bond M–X, to give M–Y and X–H. It reacts, with no second one to help it, and energies have no zero-point term. A top is a path's highest saddle, and its barrier counts from the lowest minimum found before it, inside the film. A lowest value is among the few bonds that DFT repeated, and a typical one is a mean over about three near the potential's median. Energies over the free gas include the strain of making room in a cell of fixed volume, which a surface would spare, and which can outweigh the bonds' own energies in a dense film or for a large molecule. At a metal, Y usually ends among several cations, of which M is only one and needn't be the nearest, so a film's different bonds can give much the same products. In a silicate X may have no second Si, so that the reaction there cuts no bridge between two Si. These reactions missed our thin check against measurements: the lowest energies of reaction were about 1.1 eV (530%) too low, the measured ones lay between our lowest and typical ones, and one of three orders was wrong. In small molecules all four functionals put such tops about 0.2 eV (15%) under CCSD(T)'s, so their agreement doesn't bound the error. A typical value is also unsure by about 0.2 eV (11 to 27%), from the choice of bonds. In films with a metal, a harder search moved values by up to 0.4 eV (about half their size), and a large molecule's typical ones by far more."], "members": [{"member": "Ga–O", "note": "M and X stay bonded.", "r²SCAN+rVV10": -0.9, "r²SCAN": -0.58, "rev-vdW-DF2": -0.9, "PBE0-D3(BJ)": -0.57}, {"member": "In–O", "note": "M and X stay bonded.", "r²SCAN+rVV10": -0.8, "r²SCAN": -0.51, "rev-vdW-DF2": -0.43, "PBE0-D3(BJ)": -0.65}, {"member": "Zn–O", "note": "With the gas taken from the path's start, the film relaxes to a form 0.17 eV over its first, so energies over the bare film may be too high by as much.", "r²SCAN+rVV10": -0.66, "r²SCAN": -0.38, "rev-vdW-DF2": -0.32, "PBE0-D3(BJ)": -0.54}], "agreement": {"margin": 0.1, "all methods": {"on_each_member's_sign": {"agree": 3, "disagree": 0}, "on_each_pair's_order": {"agree": 1, "disagree": 0, "too_close_to_tell": 2}}, "r²SCAN against r²SCAN+rVV10": {"on_each_member's_sign": {"agree": 3, "disagree": 0}, "on_each_pair's_order": {"agree": 2, "disagree": 0, "too_close_to_tell": 1}, "mean_difference": 0.297, "mean_absolute_difference_as_percent_of_the_mean_size": 37.7, "mean_absolute_difference_in_changes_between_members_as_percent_of_their_mean_size": 16.7}, "rev-vdW-DF2 against r²SCAN+rVV10": {"on_each_member's_sign": {"agree": 3, "disagree": 0}, "on_each_pair's_order": {"agree": 2, "disagree": 0, "too_close_to_tell": 1}, "mean_difference": 0.237, "mean_absolute_difference_as_percent_of_the_mean_size": 30.1, "mean_absolute_difference_in_changes_between_members_as_percent_of_their_mean_size": 154.2}, "PBE0-D3(BJ) against r²SCAN+rVV10": {"on_each_member's_sign": {"agree": 3, "disagree": 0}, "on_each_pair's_order": {"agree": 1, "disagree": 0, "too_close_to_tell": 2}, "mean_difference": 0.2, "mean_absolute_difference_as_percent_of_the_mean_size": 25.4, "mean_absolute_difference_in_changes_between_members_as_percent_of_their_mean_size": 87.5}}}, {"quantity": "a typical top over the free gas, in eV", "methods_and_checks": ["Plane-wave PAW DFT in VASP 6.6.1, at Γ, in periodic amorphous cells with no surface, which a learned potential quenched or annealed and DFT relaxed. The learned potential PET-MAD searched the bonds, and r²SCAN+rVV10 repeated a few. The other methods are single points at its structures. A molecule H–Y splits across a bond M–X, to give M–Y and X–H. It reacts, with no second one to help it, and energies have no zero-point term. A top is a path's highest saddle, and its barrier counts from the lowest minimum found before it, inside the film. A lowest value is among the few bonds that DFT repeated, and a typical one is a mean over about three near the potential's median. Energies over the free gas include the strain of making room in a cell of fixed volume, which a surface would spare, and which can outweigh the bonds' own energies in a dense film or for a large molecule. At a metal, Y usually ends among several cations, of which M is only one and needn't be the nearest, so a film's different bonds can give much the same products. In a silicate X may have no second Si, so that the reaction there cuts no bridge between two Si. These reactions missed our thin check against measurements: the lowest energies of reaction were about 1.1 eV (530%) too low, the measured ones lay between our lowest and typical ones, and one of three orders was wrong. In small molecules all four functionals put such tops about 0.2 eV (15%) under CCSD(T)'s, so their agreement doesn't bound the error. A typical value is also unsure by about 0.2 eV (11 to 27%), from the choice of bonds. In films with a metal, a harder search moved values by up to 0.4 eV (about half their size), and a large molecule's typical ones by far more."], "members": [{"member": "Ga–O", "note": "It's over 3 bonds. The potential found a path of this reaction's own at only 14 of 24 random bonds. M and X stay bonded at 3 of them. A doubt at one of them: With the gas taken from the path's start, the film relaxes to a form 0.33 eV over its first, so energies over the bare film may be too high by as much, and the barrier off by as much. A doubt at one of them: The path's stretches weren't all joined by saddles' own descents, so it may have a further hump.", "r²SCAN+rVV10": 1.23, "r²SCAN": 1.51, "rev-vdW-DF2": 1.54, "PBE0-D3(BJ)": 1.4}, {"member": "In–O", "note": "It's over 3 bonds. M and X stay bonded at 3 of them. A doubt at one of them: The path's stretches weren't all joined by saddles' own descents, so it may have a further hump. The path's own end is only 0.16 eV under its top, so the way on to the products' lowest form may pass higher.", "r²SCAN+rVV10": 1.13, "r²SCAN": 1.42, "rev-vdW-DF2": 1.38, "PBE0-D3(BJ)": 1.31}, {"member": "Zn–O", "note": "Of the 3 typical bonds studied, the molecule falls apart with no barrier once it's put there at 1 and falls apart from a start with the bond already open at 1."}], "agreement": {"margin": 0.1, "all methods": {"on_each_member's_sign": {"agree": 2, "disagree": 0}, "on_each_pair's_order": {"agree": 0, "disagree": 0, "too_close_to_tell": 1}}, "r²SCAN against r²SCAN+rVV10": {"on_each_member's_sign": {"agree": 2, "disagree": 0}, "on_each_pair's_order": {"agree": 0, "disagree": 0, "too_close_to_tell": 1}, "mean_difference": 0.285, "mean_absolute_difference_as_percent_of_the_mean_size": 24.2, "mean_absolute_difference_in_changes_between_members_as_percent_of_their_mean_size": 10.0}, "rev-vdW-DF2 against r²SCAN+rVV10": {"on_each_member's_sign": {"agree": 2, "disagree": 0}, "on_each_pair's_order": {"agree": 0, "disagree": 0, "too_close_to_tell": 1}, "mean_difference": 0.28, "mean_absolute_difference_as_percent_of_the_mean_size": 23.7, "mean_absolute_difference_in_changes_between_members_as_percent_of_their_mean_size": 60.0}, "PBE0-D3(BJ) against r²SCAN+rVV10": {"on_each_member's_sign": {"agree": 2, "disagree": 0}, "on_each_pair's_order": {"agree": 0, "disagree": 0, "too_close_to_tell": 1}, "mean_difference": 0.175, "mean_absolute_difference_as_percent_of_the_mean_size": 14.8, "mean_absolute_difference_in_changes_between_members_as_percent_of_their_mean_size": 10.0}}}, {"quantity": "a typical energy of reaction, in eV", "methods_and_checks": ["Plane-wave PAW DFT in VASP 6.6.1, at Γ, in periodic amorphous cells with no surface, which a learned potential quenched or annealed and DFT relaxed. The learned potential PET-MAD searched the bonds, and r²SCAN+rVV10 repeated a few. The other methods are single points at its structures. A molecule H–Y splits across a bond M–X, to give M–Y and X–H. It reacts, with no second one to help it, and energies have no zero-point term. A top is a path's highest saddle, and its barrier counts from the lowest minimum found before it, inside the film. A lowest value is among the few bonds that DFT repeated, and a typical one is a mean over about three near the potential's median. Energies over the free gas include the strain of making room in a cell of fixed volume, which a surface would spare, and which can outweigh the bonds' own energies in a dense film or for a large molecule. At a metal, Y usually ends among several cations, of which M is only one and needn't be the nearest, so a film's different bonds can give much the same products. In a silicate X may have no second Si, so that the reaction there cuts no bridge between two Si. These reactions missed our thin check against measurements: the lowest energies of reaction were about 1.1 eV (530%) too low, the measured ones lay between our lowest and typical ones, and one of three orders was wrong. In small molecules all four functionals put such tops about 0.2 eV (15%) under CCSD(T)'s, so their agreement doesn't bound the error. A typical value is also unsure by about 0.2 eV (11 to 27%), from the choice of bonds. In films with a metal, a harder search moved values by up to 0.4 eV (about half their size), and a large molecule's typical ones by far more."], "members": [{"member": "Ga–O", "note": "It's over 3 bonds. The potential found a path of this reaction's own at only 14 of 24 random bonds. M and X stay bonded at 3 of them. A doubt at one of them: With the gas taken from the path's start, the film relaxes to a form 0.33 eV over its first, so energies over the bare film may be too high by as much, and the barrier off by as much.", "r²SCAN+rVV10": 0.48, "r²SCAN": 0.76, "rev-vdW-DF2": 0.82, "PBE0-D3(BJ)": 0.65}, {"member": "In–O", "note": "It's over 3 bonds. M and X stay bonded at 3 of them. ", "r²SCAN+rVV10": 0.7, "r²SCAN": 0.99, "rev-vdW-DF2": 0.97, "PBE0-D3(BJ)": 0.88}, {"member": "Zn–O", "note": "It's over 3 bonds. The potential found a path of this reaction's own at only 14 of 24 random bonds. M and X stay bonded at 1 of them. A doubt at one of them: With the gas taken from the path's start, the film relaxes to a form 0.34 eV over its first, so energies over the bare film may be too high by as much. A doubt at one of them: With the gas taken from the path's start, the film relaxes to a form 0.11 eV over its first, so energies over the bare film may be too high by as much.", "r²SCAN+rVV10": 0.52, "r²SCAN": 0.83, "rev-vdW-DF2": 0.77, "PBE0-D3(BJ)": 0.79}], "agreement": {"margin": 0.1, "all methods": {"on_each_member's_sign": {"agree": 3, "disagree": 0}, "on_each_pair's_order": {"agree": 1, "disagree": 0, "too_close_to_tell": 2}}, "r²SCAN against r²SCAN+rVV10": {"on_each_member's_sign": {"agree": 3, "disagree": 0}, "on_each_pair's_order": {"agree": 2, "disagree": 0, "too_close_to_tell": 1}, "mean_difference": 0.293, "mean_absolute_difference_as_percent_of_the_mean_size": 51.8, "mean_absolute_difference_in_changes_between_members_as_percent_of_their_mean_size": 13.6}, "rev-vdW-DF2 against r²SCAN+rVV10": {"on_each_member's_sign": {"agree": 3, "disagree": 0}, "on_each_pair's_order": {"agree": 2, "disagree": 0, "too_close_to_tell": 1}, "mean_difference": 0.287, "mean_absolute_difference_as_percent_of_the_mean_size": 50.6, "mean_absolute_difference_in_changes_between_members_as_percent_of_their_mean_size": 40.9}, "PBE0-D3(BJ) against r²SCAN+rVV10": {"on_each_member's_sign": {"agree": 3, "disagree": 0}, "on_each_pair's_order": {"agree": 1, "disagree": 0, "too_close_to_tell": 2}, "mean_difference": 0.207, "mean_absolute_difference_as_percent_of_the_mean_size": 36.5, "mean_absolute_difference_in_changes_between_members_as_percent_of_their_mean_size": 45.5}}}]}